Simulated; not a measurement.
{"film": "amorphous In–Zn oxide (In:Zn = 1:3)", "defect": "one added H", "series": "Added H atoms in amorphous In–Zn oxide (In:Zn = 1:3), from site to site", "method": "Plane-wave PAW DFT in our DFT code, at the one k-point (¼, ¼, ¼) and at the film's own fixed lattice. r²SCAN found the structures, with the middle of a smooth cutoff at 330 eV in the searches and then at 540 eV. HSE06, DD-PBE0 and HISS are single points at those structures, at 510 eV. DD-PBE0 has 1/ε∞ = 0.252 of exact exchange, by the film's calculated ε∞, and HISS is a double range-separated hybrid. An even number of electrons was relaxed without spin, and then tested for a lower magnetic state in r²SCAN, but in the hybrids only at saddles with a narrow gap. \"HSE06, relaxed\" is no single point, but has each structure converged again in HSE06. At each charge DFT relaxed starting structures about the site, and for a full shell that stayed there a learned potential proposed more. The lowest form at the site was taken, which needn't be the lowest in the cell. Where hops were searched, it then settled, step by step, into any lower minimum that it reaches with its electrons kept, either over less than 0.2 eV or, if that minimum is no hop away, by a way no higher than its lowest hop. Values are for the settled form unless they say otherwise. H was searched throughout one sphere, of radius 3.5 Å about an O, so its forms lie at different places. At +1 it's a hydroxyl. At −1 it was searched as H⁻ on metal, and separately as a hydroxyl beside two electrons that metals trap within 4.2 Å of the H, and a level takes the lower of those in each method unless it says otherwise. That second search mostly began by drawing two metals together as the O between them made way. It had no learned potential, hops or settling, so how fast its form arises is unknown, and charge 0 wasn't started from it. A hop moves an O or H by over 1.5 Å to another site, or changes what an H is bonded to. It keeps any trapped electrons at every minimum and saddle on its way, and in r²SCAN has a barrier back of at least 0.15 eV. Its barrier is r²SCAN's highest saddle over the start, with no zero-point energy or correction for images. Where it has several, those within 0.1 eV of that one were tested too, and some lower ones, as where its prefactor is large. Its rate adds the waiting time over any of them that lengthens the wait by a quarter or more in some method. An untested one may still be the slowest. A rate is along that one way, and counts no time in any minimum but the start. A hop's end may fall further. A single hop may be undone, so these aren't the activation energies of diffusion. Climbing-image nudged elastic bands (NEBs) ran towards the likeliest neighbouring minima. A saddle was sought at each hump, and any that converged was relaxed down both sides, until saddles, or NEBs with no hump, joined the two ends, or a few rounds had run. The lowest hops found are given, with each sort of end in turn. Rates are from harmonic transition-state theory with quantum modes and no thermal expansion, times Skodje and Truhlar's tunnelling factor for a parabolic barrier. A prefactor is one saddle's rate divided by exp(−barrier/kT), so it includes the zero-point energy, which the barrier leaves out. Every method's rate has r²SCAN's prefactor, in which any other mode within 15 cm⁻¹ of zero counts as 15. The modes are the whole cell's, at the lower cutoff. Structures and charges are r²SCAN's. In, Ga and Zn count as bonded to O within 2.65, 2.35 and 2.5 Å, and to H within 2.45, 2.2 and 2.25. A bond to O is broken or made if it passes that by 0.15 Å on both sides. Coordinates are in Å from the O, the vacant site, the H or the middle of two H.", "film's_making": "The film is modelled by 7 cubic, periodic and stoichiometric cells of 153 atoms, with no surface and no hydrogen of their own. A learned potential cooled each from a melt, at 30 K/ps from 1,900 to 700 K, at no pressure. Most compositions were cooled more slowly, but those like this one then tend to crystallise. 3 more of this film's cells were dropped for beginning to crystallise. r²SCAN relaxed the cells to zero pressure, though a cube keeps a shear stress of about 1 GPa, and aged them: it put a vacancy (neutral, and +2) or a proton at each O, or a hydride beside each metal atom, relaxed, undid that and relaxed again, and kept any form that was over 0.04 eV lower with no O–O or metal–metal bond. A wider search can still find lower ones. A sputtered or ALD film isn't made so, and its structure may differ.", "known_errors": "At 34 sites r²SCAN's search was repeated with twice the effort and another seed. Of their 50 lowest barriers, 37 stayed within 0.05 eV. The rest moved by a median of 24%, and three several-fold, mostly as the defect began in another form. At the full cutoff and with opposite finite differences, 12 hops' r²SCAN prefactors moved by 0.08 of a decade (root mean square; 20%), but the harmonic approximation itself wasn't tested. Converged again in cells eight times as large, in r²SCAN at the lower cutoff, 61 barriers moved by 0.10 eV (root mean square; 12% of their mean), and most where the defect rearranges the film widely. Nine more had saddles whose filled level lay over r²SCAN's conduction edge or within 0.3 eV of it, and at least four of those ionised. Even with their electrons kept at the defect, the nine fell by 25% on average (17% in HSE06 at those structures), and two by over 75%. At the same structures, 31 r²SCAN barriers differed in VASP by 0.05 eV (root mean square; 6%). Against the RPA at the same structures, 36 barriers of defects with H were on average 12% lower in r²SCAN, and 7 to 8% in HSE06 and DD-PBE0, while HISS's scattered by 12%. For 24 of bare vacancies, the root mean square difference was 5% in HSE06 and DD-PBE0, 10% in r²SCAN and 14% in HISS. ", "lab_check": "We found no measurement of single hops in a film, or of H⁻'s, so only H⁺'s long-range diffusion was tested. For H⁺ in crystalline In₂O₃, HSE06's diffusivity at 450 °C was 6 times the measured one, within our bar of 30 times, but its activation energy was 44% (0.21 eV) too high, which misses our bar of 25%. In amorphous InGaZnO₄, HSE06's diffusivity (a geometric mean of eight cells) was off from four measured ones by a factor of 12 (from the logarithms' root mean square), within the bar of 30, being about 12 times too low at 100 °C and 19 times too high at 400. Its activation energy was 54% (0.44 eV) over the slope through those four, which misses the bar of 25%, and the other methods' were 46 to 68% over. The search was widened after the first comparison, in which HSE06 had a factor of 14 and 61%. The four are from one study, by way of a later paper's figure, of films rich in H whose ratio we took to be 1:1:1, and don't lie on one line: deuterium's slope up to 200 °C is 0.89 eV, and H's from 300 °C is 1.29. In crystalline ZnO, where we set no bar as measured slopes disagree, HSE06's diffusivity at 300 °C was about 85 times two measured ones, which traps may lower. Models of films' anneals and transistors' drift that were built on like calculations have missed their tests against measurements.", "cell": {"atoms": "In18 Zn54 O81", "side_Å": 12.27, "film's_density_g/cm³": 6.03}, "site": "cell 2, site 130, an O that was chosen at random, apart from its cell's others", "charges": [{"charge": "+1", "start": {"hydrogen_is": "a hydroxyl", "hydrogen": [{"nearest_O_Å": 0.964, "next_O_Å": 2.59, "between_those_O_Å": 3.46, "nearest_O's_metals": "Zn at 2.05 Å (4 O), Zn at 2.18 Å (5 O), In at 2.39 Å (6 O)", "Bader_charge_e": 0.54}]}, "search": "31 relaxations at neighbouring places, 51 NEBs and 59 saddles", "hops": [{"hop": "the proton moves to another O", "saddles_on_the_way": 3, "H_moves_Å": [3.09], "film's_change": {"furthest_move": "Zn by 1.22 Å", "move_over_0.5_Å": "3 Zn", "bonds_broken": "2 Zn–O", "bonds_made": "3 Zn–O"}, "saddle": {"its_unstable_mode_moves_most": "H", "hydrogen": [{"nearest_O_Å": 1.125, "next_O_Å": 1.39, "between_those_O_Å": 2.45, "nearest_O's_metals": "Zn at 1.94 Å (4 O), Zn at 2.11 Å (4 O), In at 2.22 Å (6 O)", "Bader_charge_e": 0.61}], "imaginary_wavenumber_cm⁻¹": 713}, "end": {"hydrogen_is": "a hydroxyl", "hydrogen": [{"nearest_O_Å": 0.987, "next_O_Å": 1.66, "between_those_O_Å": 2.62, "nearest_O's_metals": "Zn at 1.94 Å (4 O), Zn at 2.12 Å (4 O), In at 2.24 Å (6 O)", "Bader_charge_e": 0.61}]}, "barrier_eV": {"HSE06, relaxed": 0.9}, "barrier's_range_across_methods": {"eV": 0.15, "percent_of_their_mean": 16}, "zero-point_change_eV": -0.11, "rates": {"100 °C": {"prefactor_THz": 69.0, "log10_of_the_rate_per_second": {"r²SCAN": 1.9, "HSE06": 1.5, "DD-PBE0": 1.3, "HISS": -0.1, "HSE06, relaxed": 1.6}, "range_in_decades": 2.0, "H's_rate_over_D's": 3.6}, "250 °C": {"prefactor_THz": 23.0, "log10_of_the_rate_per_second": {"r²SCAN": 4.8, "HSE06": 4.5, "DD-PBE0": 4.4, "HISS": 3.4, "HSE06, relaxed": 4.7}, "range_in_decades": 1.4, "H's_rate_over_D's": 2.6}, "400 °C": {"prefactor_THz": 13.0, "log10_of_the_rate_per_second": {"r²SCAN": 6.5, "HSE06": 6.2, "DD-PBE0": 6.2, "HISS": 5.4, "HSE06, relaxed": 6.3}, "range_in_decades": 1.1, "H's_rate_over_D's": 2.2}}}, {"hop": "the proton moves to another O", "saddles_on_the_way": 3, "H_moves_Å": [3.39], "film's_change": {"furthest_move": "Zn by 1.09 Å", "move_over_0.5_Å": "3 Zn", "bonds_broken": "2 Zn–O", "bonds_made": "2 Zn–O"}, "saddle": {"its_unstable_mode_moves_most": "H", "hydrogen": [{"nearest_O_Å": 1.147, "next_O_Å": 1.35, "between_those_O_Å": 2.49, "nearest_O's_metals": "Zn at 1.91 Å (4 O), Zn at 1.99 Å (4 O), Zn at 2.09 Å (4 O)", "Bader_charge_e": 0.6}], "imaginary_wavenumber_cm⁻¹": 655}, "end": {"hydrogen_is": "a hydroxyl", "hydrogen": [{"nearest_O_Å": 0.993, "next_O_Å": 1.79, "between_those_O_Å": 2.76, "nearest_O's_metals": "Zn at 1.95 Å (4 O), Zn at 2.05 Å (4 O), Zn at 2.05 Å (4 O)", "Bader_charge_e": 0.61}]}, "barrier_eV": {"r²SCAN": 0.99, "HSE06": 1.0, "DD-PBE0": 1.01, "HSE06, relaxed": 1.0}, "barrier's_range_across_methods": {"eV": 0.09, "percent_of_their_mean": 9}, "zero-point_change_eV": -0.09, "rates": {"100 °C": {"prefactor_THz": 25.0, "log10_of_the_rate_per_second": {"r²SCAN": 0.1, "HSE06": -0.2, "DD-PBE0": -0.3, "HISS": -1.1, "HSE06, relaxed": -0.1}, "range_in_decades": 1.2, "H's_rate_over_D's": 3.5}, "250 °C": {"prefactor_THz": 9.4, "log10_of_the_rate_per_second": {"r²SCAN": 3.5, "HSE06": 3.3, "DD-PBE0": 3.2, "HISS": 2.6, "HSE06, relaxed": 3.3}, "range_in_decades": 0.8, "H's_rate_over_D's": 2.6}, "400 °C": {"prefactor_THz": 5.4, "log10_of_the_rate_per_second": {"r²SCAN": 5.4, "HSE06": 5.2, "DD-PBE0": 5.1, "HISS": 4.7, "HSE06, relaxed": 5.3}, "range_in_decades": 0.7, "H's_rate_over_D's": 2.2}}}, {"hop": "the proton moves to another O", "saddles_on_the_way": 1, "H_moves_Å": [2.39], "film's_change": {"furthest_move": "Zn by 1.12 Å", "move_over_0.5_Å": "3 Zn", "bonds_broken": "2 Zn–O", "bonds_made": "2 Zn–O"}, "saddle": {"its_unstable_mode_moves_most": "H", "hydrogen": [{"nearest_O_Å": 1.002, "next_O_Å": 1.75, "between_those_O_Å": 2.64, "nearest_O's_metals": "Zn at 1.94 Å (4 O), Zn at 2.18 Å (4 O), In at 2.31 Å (6 O)", "Bader_charge_e": 0.6}], "atoms_within_3.5_Å_of_the_moving_H_xyz": "H 0.00 0.00 0.00; O 0.33 -0.93 -0.18; O 0.00 1.67 -0.51; Zn 1.05 -0.08 -1.77; O -1.25 -0.24 1.87; Zn 1.95 -0.60 1.24; In -1.75 -1.73 0.41; In -0.48 1.84 1.89; O 1.55 1.14 2.15; O -2.96 -0.37 -0.73; Zn -1.89 2.29 -0.91; Zn -0.09 -1.46 2.92", "imaginary_wavenumber_cm⁻¹": 91}, "end": {"hydrogen_is": "a hydroxyl", "hydrogen": [{"nearest_O_Å": 0.971, "next_O_Å": 2.15, "between_those_O_Å": 2.82, "nearest_O's_metals": "Zn at 2.06 Å (4 O), Zn at 2.13 Å (4 O), In at 2.28 Å (6 O)", "Bader_charge_e": 0.54}]}, "barrier_eV": {"r²SCAN": 1.16, "HSE06": 1.21, "DD-PBE0": 1.21, "HISS": 1.32, "HSE06, relaxed": 1.2}, "barrier's_range_across_methods": {"eV": 0.16, "percent_of_their_mean": 13}, "zero-point_change_eV": 0.0, "rates": {"100 °C": {"prefactor_THz": 2.4, "log10_of_the_rate_per_second": {"r²SCAN": -3.3, "HSE06": -3.9, "DD-PBE0": -4.0, "HISS": -5.4, "HSE06, relaxed": -3.9}, "range_in_decades": 2.1, "H's_rate_over_D's": 1.0}, "250 °C": {"prefactor_THz": 2.3, "log10_of_the_rate_per_second": {"r²SCAN": 1.2, "HSE06": 0.7, "DD-PBE0": 0.7, "HISS": -0.3, "HSE06, relaxed": 0.8}, "range_in_decades": 1.5, "H's_rate_over_D's": 1.1}, "400 °C": {"prefactor_THz": 2.2, "log10_of_the_rate_per_second": {"r²SCAN": 3.7, "HSE06": 3.3, "DD-PBE0": 3.3, "HISS": 2.5, "HSE06, relaxed": 3.3}, "range_in_decades": 1.2, "H's_rate_over_D's": 1.1}}}], "notes": ["The search ended while the defect was still finding lower forms, so few of this one's hops were tried."]}, {"charge": "−1", "start": {"hydrogen_is": "H on metal", "hydrogen": [{"nearest_O_Å": 2.49, "its_metals": "Zn at 1.62 Å (3 O), Zn at 1.76 Å (3 O), In at 2.20 Å (5 O)", "Bader_charge_e": -0.47}]}, "search": "22 relaxations at neighbouring places, 16 NEBs and 21 saddles", "ionising": "It can give electrons to the conduction band, as it becomes a hydroxyl. In r²SCAN the lowest such way found has its top 0.84 eV over the start. That is only an upper bound, and has no rate, since the band lies well over its true edge at this k-point. That way is lower than any hop that was found at this charge, so in r²SCAN it would probably ionise first.", "hops": [{"hop": "from H on metal to a hydroxyl", "saddles_on_the_way": 1, "H_moves_Å": [1.81], "film's_change": {"furthest_move": "Zn by 1.10 Å", "move_over_0.5_Å": "1 Zn", "bonds_broken": "1 Zn–O", "bonds_made": "1 Zn–O"}, "saddle": {"its_unstable_mode_moves_most": "H", "hydrogen": [{"nearest_O_Å": 1.412, "next_O_Å": 2.78, "between_those_O_Å": 3.48, "nearest_O's_metals": "Zn at 1.96 Å (4 O), In at 2.19 Å (6 O), In at 2.28 Å (5 O)", "its_metals": "Zn at 1.71 Å (3 O), Zn at 2.03 Å (3 O)", "Bader_charge_e": -0.01}], "atoms_within_3.5_Å_of_the_moving_H_xyz": "H 0.00 0.00 0.00; O -0.95 -0.27 1.01; Zn 0.16 -0.44 -1.64; Zn 2.02 0.20 0.00; Zn -0.21 2.52 0.62; In 0.38 -1.74 1.94; O 1.77 1.90 0.99; Zn -2.26 -1.60 0.38; O -1.96 0.04 -2.19; O 2.44 -1.29 1.24; O -0.18 2.75 -1.40; O 0.53 -2.31 -2.01; O -2.36 2.29 0.47; In -2.71 0.87 1.91; Zn -1.85 2.05 -2.13; In 1.63 2.16 -2.21", "imaginary_wavenumber_cm⁻¹": 1152}, "end": {"hydrogen_is": "a hydroxyl", "hydrogen": [{"nearest_O_Å": 0.983, "next_O_Å": 2.78, "between_those_O_Å": 3.33, "nearest_O's_metals": "Zn at 2.00 Å (4 O), In at 2.26 Å (6 O), In at 2.35 Å (5 O)", "Bader_charge_e": 0.52}], "trapped_electrons": {"of_the_highest_filled_level": "Zn with 2 O has 18% (and gains 0.66 e), Zn with 3 O has 10% (and gains 0.28 e)", "closest_of_those_metals": "Zn–Zn at 2.44 Å, against 3.43 in the perfect film"}}, "end_over_the_start_eV": {"r²SCAN": 0.41, "HSE06": 0.4, "DD-PBE0": 0.41, "HISS": 0.61, "HSE06, relaxed": 0.39}, "barrier_eV": {"r²SCAN": 0.96, "HSE06": 1.01, "HISS": 1.25, "HSE06, relaxed": 1.02}, "barrier's_range_across_methods": {"eV": 0.29, "percent_of_their_mean": 27}, "zero-point_change_eV": -0.1, "rates": {"100 °C": {"prefactor_THz": 860.0, "log10_of_the_rate_per_second": {"HSE06": 1.2, "DD-PBE0": 1.1, "HISS": -1.9, "HSE06, relaxed": 1.2}, "range_in_decades": 3.1, "H's_rate_over_D's": 3.7}, "250 °C": {"prefactor_THz": 290.0, "log10_of_the_rate_per_second": {"HSE06": 4.7, "DD-PBE0": 4.6, "HISS": 2.5, "HSE06, relaxed": 4.7}, "range_in_decades": 2.2, "H's_rate_over_D's": 2.3}, "400 °C": {"prefactor_THz": 190.0, "log10_of_the_rate_per_second": {"HSE06": 6.7, "DD-PBE0": 6.6, "HISS": 4.9, "HSE06, relaxed": 6.7}, "range_in_decades": 1.7, "H's_rate_over_D's": 1.9}}, "notes": ["At the saddle, in r²SCAN, the highest filled level lies over the conduction edge or within 0.3 eV of it, so in a larger cell the band may take its electrons.", "At the end, in r²SCAN and HSE06, the highest filled level lies over the conduction edge or within 0.3 eV of it, so in a larger cell the band may take its electrons."]}, {"hop": "H moves among the metals", "saddles_on_the_way": 2, "H_moves_Å": [3.57], "film's_change": {"furthest_move": "O by 1.09 Å", "move_over_0.5_Å": "1 O and 1 Zn", "bonds_broken": "1 In–O", "bonds_made": "1 In–O and 3 Zn–O"}, "saddle": {"its_unstable_mode_moves_most": "H", "hydrogen": [{"nearest_O_Å": 2.261, "its_metals": "Zn at 1.63 Å (3 O), Zn at 1.91 Å (3 O), In at 2.24 Å (6 O)", "Bader_charge_e": -0.4}], "atoms_within_3.5_Å_of_the_moving_H_xyz": "H 0.00 0.00 0.00; Zn -0.19 1.50 -0.62; Zn -1.77 -0.10 0.71; In 0.88 0.05 2.06; O 1.16 -0.73 -1.80; O -0.33 1.83 1.42; O -1.74 -1.67 -0.41; Zn -0.72 -1.29 -2.04; O 0.97 -2.17 1.18; O -1.01 -0.99 2.42; In 1.64 -2.41 -0.80; O -1.67 1.73 -1.90; Zn -0.97 -2.65 1.23; O 3.01 0.27 1.57", "imaginary_wavenumber_cm⁻¹": 86}, "end": {"hydrogen_is": "H on metal", "hydrogen": [{"nearest_O_Å": 2.152, "its_metals": "Zn at 1.68 Å (4 O), Zn at 1.84 Å (4 O), Zn at 1.90 Å (4 O)", "Bader_charge_e": -0.44}]}, "end_over_the_start_eV": {"r²SCAN": 0.98, "DD-PBE0": 1.04, "HISS": 1.23}, "barrier_eV": {"r²SCAN": 1.17, "HSE06": 1.22, "DD-PBE0": 1.23, "HISS": 1.39, "HSE06, relaxed": 1.22}, "barrier's_range_across_methods": {"percent_of_their_mean": 18}, "zero-point_change_eV": -0.06, "rates": {"100 °C": {"prefactor_THz": 95.0, "log10_of_the_rate_per_second": {"r²SCAN": -1.9, "HSE06": -2.6, "DD-PBE0": -2.6, "HISS": -4.8, "HSE06, relaxed": -2.6}, "range_in_decades": 3.0, "H's_rate_over_D's": 1.2}, "250 °C": {"prefactor_THz": 75.0, "log10_of_the_rate_per_second": {"r²SCAN": 2.6, "HSE06": 2.1, "DD-PBE0": 2.0, "HISS": 0.5, "HSE06, relaxed": 2.1}, "range_in_decades": 2.1, "H's_rate_over_D's": 1.1}, "400 °C": {"prefactor_THz": 67.0, "log10_of_the_rate_per_second": {"r²SCAN": 5.0, "HSE06": 4.7, "DD-PBE0": 4.6, "HISS": 3.4, "HSE06, relaxed": 4.7}, "range_in_decades": 1.6, "H's_rate_over_D's": 1.1}}, "notes": ["At the end, in r²SCAN, the highest filled level lies over the conduction edge or within 0.3 eV of it, so in a larger cell the band may take its electrons."]}]}], "note_on_the_runs": "A run of rough relaxations has up to four, with the time of all and the steps of the longest.", "run_times": ["rough r²SCAN relaxations of a search, in our DFT code, 10 runs (154 atoms): 153 to 564 s each on 8 vCPUs (AMD EPYC).", "rough r²SCAN bands, with their saddles and descents, in our DFT code, 67 runs (154 atoms): 120 to 1,878 s each on 8 vCPUs (AMD EPYC, Intel Xeon).", "rough r²SCAN relaxations of a search, in our DFT code, 5 runs (154 atoms): 276 to 416 s each on 4 vCPUs (AMD EPYC).", "r²SCAN saddle search and single point, in our DFT code, 6 runs (154 atoms): 162 to 263 s each on 8 vCPUs (AMD EPYC).", "single points in HSE06, DD-PBE0, HISS, with the search for lower states, in our DFT code, 6 runs (154 atoms): 36 to 59 s each on one H100.", "HSE06 saddle search and single point, in our DFT code, 3 runs (154 atoms): 27 to 30 s each on one H100.", "r²SCAN relaxation and single point, in our DFT code, 5 runs (154 atoms): 132 to 221 s each on 8 vCPUs (AMD EPYC).", "HSE06 relaxation and single point, in our DFT code, 3 runs (154 atoms): 20 to 30 s each on one H100.", "the whole cell's rough r²SCAN force constants, by finite differences, in our DFT code, 4 runs (154 atoms): 144 to 166 s each on one H100.", "single points in HSE06, DD-PBE0, HISS, with the search for lower states, in our DFT code, 4 runs (154 atoms): 33 to 53 s each on one H200.", "HSE06 saddle search and single point, in our DFT code, 2 runs (154 atoms): 20 to 24 s each on one H200.", "HSE06 relaxation and single point, in our DFT code, 2 runs (154 atoms): 18 to 24 s each on one H200.", "the whole cell's rough r²SCAN force constants, by finite differences, in our DFT code, 3 runs (154 atoms): 132 to 171 s each on one H200."]}